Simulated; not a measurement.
{"formula": "Ni7Ge4", "space_group": "Imm2", "property": "relaxed structure and formation energy", "method": {"name": "r²SCAN", "program": "dft", "known_error": "On alloys and other crystals with few anions or none in our tests, it missed measured formation enthalpies by 0.05 eV per atom and volumes by 1.5% on average. Its competing phases and elements may have used one too. Put on one zero, their energies agreed within 0.13 meV per atom in nine of ten, but about one magnetic run in fifty ended in another state."}, "notes": ["A learned potential took the relaxation's first steps, and DFT finished it. No distortion of lower symmetry was looked for, except any that an order of spins or orbitals brings, so the crystal may be unstable against one.", "The hull is built from a list of measured and predicted phases of these elements, in the same method. Most of those were relaxed by a learned potential and then loosely by DFT, which in a few left the potential's cell as it was.", "In our tests the cohesive energies of 22 transition metals missed by 0.4 eV per atom on average, and a compound carries its elements' errors in proportion.", "The states at the Fermi level are averaged over about 0.1 eV.", "A label such as Ni1 counts that element's sites, in the structure's order.", "The formation energy is relative to ferromagnetic fcc Ni and diamond Ge.", "The relaxed crystal is itself among the listed phases, one from the Materials Project."], "caution": "Some of these results are doubtful; see the notes after them.", "values": {"formation_energy_eV_per_atom": -0.241, "energy_above_hull_meV_per_atom": 26, "cohesive_energy_eV_per_atom": 4.61, "band_gap_eV": 0.0, "states_at_fermi_level_per_eV_per_atom": 0.52, "unenhanced_sommerfeld_coefficient_mJ_per_K2_per_mol_of_atoms": 1.21, "density_g_per_cm3": 8.8, "volume_Å3_per_atom": 12.04, "magnetic_order": "none", "dimensions_of_bonding": 3, "is_polar": true, "nearest_neighbours_Å": {"Ni–Ge": 2.26, "Ni–Ni": 2.44}, "neighbours": {"Ni1": "5 Ge (2 at 2.36, 1 at 2.37 and 2 at 2.48 Å) and 6 Ni (4 at 2.58 and 2 at 2.60 Å)", "Ni2": "6 Ge at 2.47 to 2.60 Å and 6 Ni at 2.48 to 2.62 Å", "Ni3": "5 Ge (3 at 2.26, 1 at 2.43 and 1 at 2.56 Å) and 6 Ni at 2.54 to 2.66 Å", "Ni4": "7 Ni at 2.44 to 2.66 Å and 6 Ge (1 at 2.58, 4 at 2.60 and 1 at 2.77 Å)", "Ge1": "9 Ni at 2.37 to 2.60 Å", "Ge2": "10 Ni at 2.36 to 2.77 Å", "Ge3": "10 Ni at 2.26 to 2.60 Å"}, "shortest_distances_of_other_pairs_Å": {"Ge–Ge": 3.26}, "lowest_mixture_of_other_formulas": [{"formula": "Ni5Ge3", "space_group": "C2/c", "share_of_atoms": 0.909, "formation_energy_eV_per_atom": -0.27, "structure_is_from": "the Materials Project"}, {"formula": "Ni3Ge", "space_group": "Pm-3m", "share_of_atoms": 0.091, "formation_energy_eV_per_atom": -0.244, "structure_is_from": "the Materials Project"}], "energy_above_that_mixture_meV_per_atom": 26}, "structure": {"cell": {"a": 3.91, "b": 9.964, "c": 6.798}, "sites": [["Ni", "2a", 0, 0, 0], ["Ni", "4d", 0, 0.1245, 0.3368], ["Ni", "4d", 0, 0.2433, 0.6673], ["Ni", "4d", 0, 0.3778, 0.3288], ["Ge", "2a", 0, 0, 0.6512], ["Ge", "2b", 0, 0.5, 0.6939], ["Ge", "4d", 0, 0.2484, 0.0005]], "relaxed_in": "r²SCAN", "before_relaxation": {"source": "a calculated one from the Materials Project", "space_group": "Imm2", "cell": {"a": 3.968, "b": 10.002, "c": 6.837}, "sites": [["Ni", "2a", 0, 0, 0], ["Ni", "4d", 0, 0.1244, 0.3379], ["Ni", "4d", 0, 0.2459, 0.6686], ["Ni", "4d", 0, 0.3778, 0.3294], ["Ge", "2a", 0, 0, 0.6517], ["Ge", "2b", 0, 0.5, 0.6927], ["Ge", "4d", 0, 0.252, 0.0024]]}}, "notes_on_the_results": {"notes": ["Learned potentials relaxed some other structures of this formula and put them higher, and DFT didn't calculate them, so one may still be lower. The nearest is in space group P-6m2, and is estimated to lie about 15 meV per atom higher.", "No lower state came from starting with parallel or opposed spins."]}, "run_times": {"relaxation_and_ground_state": ["The learned potential PET-OMat, first guess at the structure, which DFT may not use (11 atoms): 8 s on 4 vCPUs (Intel Xeon).", "r²SCAN single point, 7 runs (11 atoms): from 12 s (72 k-points, spin-polarised) to 1.8 min (675 k-points) on 4 vCPUs, summing to 4.3 min.", "r²SCAN single point, 4 runs (spin-polarised, light settings): from 18 s (11 atoms, 288 k-points) to 35 s (22 atoms, 144 k-points) on 16 vCPUs, summing to 1.8 min.", "r²SCAN relaxation (11 atoms, 288 k-points, 7 steps): 28 s on 4 vCPUs (Intel Xeon 6975P-C).", "r²SCAN single point with band energies (11 atoms, 320 k-points, bands at 286 k-points): 23 s on 16 vCPUs (Intel Xeon).", "Together these used 55 vCPU-minutes."]}}